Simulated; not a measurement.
{"pair": "Al–Hf", "atomic_numbers": [13, 72], "series": ["Short-range repulsion between Al and another atom", "Short-range repulsion between Hf and another atom"], "about": "The energy of two neutral atoms as they're pushed together, over that of the separate atoms in the same method. It sets how an ion scatters and slows in plasma etching, sputtering and implantation. Each value is that of the lowest electronic state found with the nuclei at rest. A real collision can be too fast to stay in that state, and can eject electrons, and in a solid the neighbours change the last few eV.", "method": "All-electron calculations in PySCF, spin-unrestricted, with scalar relativity (spin-free X2C), Gaussian nuclei, density fitting and no spin–orbit coupling. The basis is Dyall's uncontracted all-electron triple-zeta one, to which we added even-tempered diffuse functions, and d and f functions in its gaps. It has no counterpoise correction. Of the functionals, r²SCAN is the main one, and only ωB97M-V has a term for dispersion.", "search": "At each distance r²SCAN searched the spins and the numbers of filled σ, π, δ and φ orbitals, in the like double-zeta basis, with real orbitals and the symmetry C2v. It moved one electron at a time, tried the neighbouring distances' configurations and orbitals, and tried opposite spins on the two atoms. The other methods ranked up to twelve of its configurations within 2 eV of its lowest, in that basis. Its own lowest few and each of theirs were then run in the triple-zeta basis, where each method gives its lowest. They all start from r²SCAN's orbitals, so they can miss a state that it puts higher or lacks, as where Hartree–Fock would part the two spins further, or slide into another of the same symmetry. No solution's stability was tested, so one may be a saddle point, and too high. For each free atom, up to eight within 2 eV were run in every method. A d-block atom was also run from every high-spin filling of its s and d orbitals, and of their hybrids. Under about 100 eV, Hartree–Fock then made a like search of its own for the pair, and gives the lower of its two results. MP2 and CCSD(T) weren't run on that search's states.", "correlated_methods": "CCSD(T) is unrestricted MP2 in the triple-zeta basis, plus the difference between CCSD(T) and MP2 in the double-zeta one, without its highest empty orbitals. For the pair it's the lowest over the configurations that are lowest in r²SCAN, ωB97M-V or MP2. A run with an amplitude over 0.6 has broken down, and isn't counted, for the pair or for an atom. CCSD(T) also needs the same Hartree–Fock determinant in both bases. So under 100 eV it isn't given where a jump in the difference between their MP2 correlation energies suggests otherwise, as at about 0.2% of points. MP2 and CCSD(T) correlate the outer 35 of the 85 electrons, and are given only at distances where a gap still lies between those and the rest. In MP2 tests of four heavy pairs that freeze shallow shells, that raised the repulsion by up to 4% at 20 to 110 eV, and by up to 16% at a few eV.", "formulas": "ZBL, Kr–C and Molière aren't calculations of this pair. They're the general screened Coulomb formulas that simulators of sputtering and implantation use, with the last two on Firsov's screening length, as in SDTrimSP's manual (Mutzke et al., report IPP 2019-02).", "numerical_checks": "A sample of 89 pairs was searched again, about twice as widely. Atoms with open d shells are the hardest to search, and there is one such atom in 39 of those pairs, and two in 14. Of the sample's 1845 distances, the second search was over 0.05 eV lower at 5 (at worst by 0.08 eV, for Mg–La at 2.2 Å, or 4% of its energy of 2.11 eV), and the first at 4 (at worst by 0.12 eV, for Br–Zr at 2 Å, or 7.1% of its energy of -1.67 eV). At 24 test geometries of 12 pairs, a much finer grid, exact integrals on the same density, and dropping fewer nearly dependent functions each moved r²SCAN's repulsion by at most 0.004 eV, and at most 0.7%.", "lab_check": "This sort of pair hasn't been checked against measurements, which we have only for pairs of noble gases. Pairs of noble gases missed our check against 26 curves of 14 pairs, which were fitted to the scattering of fast beams between 1954 and 1974, and mostly come from one review (Leonas, Sov. Phys. Usp. 15, 266 (1973)). At the middles of those curves, from 0.4 to 78 eV, r²SCAN's closest approach is off by a mean 5.4% (the mark was 5%, the signed mean is +3.7% and the worst 13%), CCSD(T)'s by 5.4% and the ZBL formula's by 9.7%. In its changes between pairs, of a mean 0.61 Å, r²SCAN is off by 21% (the mark was a third), with the right sign in 219 of the 222 over 0.1 Å.", "doubts": ["All the methods lack spin–orbit coupling, which is strong in Hf. In rough tests of six pairs with W, Pt, Pb or Bi (smeared r²SCAN without spin, in the double-zeta basis), it raised the repulsion by 8 to 48% at 2 to 5 eV, and moved it by up to 5% near 35 eV, and by at most 0.6% over 200 eV. So the last few eV are probably too low, and the free atom's spin needn't be the real one's.", "Some of these results are doubtful; see the notes after them."], "free_atoms_in_r²SCAN": {"Al": {"spin": 1, "highest_filled_level_eV": -3.33}, "Hf": {"spin": 2, "highest_filled_level_eV": -3.78}}, "energies_eV": [{"distance_Å": 0.25, "r²SCAN": 8874.2, "LDA": 8861.2, "PBE0": 8872.2, "ωB97M-V": 8876.1, "Hartree–Fock": 8876.5, "MP2": 8873.4, "CCSD(T)": 8874.8, "ZBL": 9603.8, "Kr–C": 9059.3, "Molière": 9135.6}, {"distance_Å": 0.3, "r²SCAN": 5621.6, "LDA": 5611.7, "PBE0": 5619.6, "ωB97M-V": 5622.7, "Hartree–Fock": 5619.9, "MP2": 5617.1, "CCSD(T)": 5618.4, "ZBL": 6212.4, "Kr–C": 5866.4, "Molière": 6147.3}, {"distance_Å": 0.35, "r²SCAN": 3738.4, "LDA": 3730.3, "PBE0": 3737.3, "ωB97M-V": 3739.9, "Hartree–Fock": 3738.1, "MP2": 3733.7, "CCSD(T)": 3735.7, "ZBL": 4195.7, "Kr–C": 3957.7, "Molière": 4327.2}, {"distance_Å": 0.4, "r²SCAN": 2593.6, "LDA": 2586.2, "PBE0": 2592.9, "ωB97M-V": 2595.3, "Hartree–Fock": 2595.2, "MP2": 2589.3, "CCSD(T)": 2591.8, "ZBL": 2930.7, "Kr–C": 2755.4, "Molière": 3143.4}, {"distance_Å": 0.45, "r²SCAN": 1852.3, "LDA": 1845.5, "PBE0": 1851.8, "ωB97M-V": 1854.0, "Hartree–Fock": 1855.1, "MP2": 1848.6, "CCSD(T)": 1851.2, "ZBL": 2103.3, "Kr–C": 1967.4, "Molière": 2335.4}, {"distance_Å": 0.5, "r²SCAN": 1343.5, "LDA": 1337.5, "PBE0": 1343.2, "ωB97M-V": 1345.2, "Hartree–Fock": 1346.7, "ZBL": 1543.2, "Kr–C": 1434.7, "Molière": 1764.2}, {"distance_Å": 0.6, "r²SCAN": 732.9, "LDA": 727.9, "PBE0": 732.8, "ωB97M-V": 734.1, "Hartree–Fock": 735.7, "MP2": 729.7, "CCSD(T)": 731.8, "ZBL": 875.1, "Kr–C": 802.5, "Molière": 1042.6}, {"distance_Å": 0.7, "r²SCAN": 427.2, "LDA": 423.1, "PBE0": 427.2, "ωB97M-V": 428.1, "Hartree–Fock": 430.5, "MP2": 425.1, "CCSD(T)": 426.8, "ZBL": 522.9, "Kr–C": 473.0, "Molière": 636.3}, {"distance_Å": 0.8, "r²SCAN": 266.9, "LDA": 263.2, "PBE0": 267.0, "ωB97M-V": 267.7, "Hartree–Fock": 270.3, "MP2": 265.6, "CCSD(T)": 267.0, "ZBL": 324.8, "Kr–C": 289.9, "Molière": 397.0}, {"distance_Å": 0.9, "r²SCAN": 173.3, "LDA": 170.6, "PBE0": 173.8, "ωB97M-V": 174.6, "Hartree–Fock": 177.3, "MP2": 173.2, "CCSD(T)": 174.4, "ZBL": 207.9, "Kr–C": 182.9, "Molière": 251.8}, {"distance_Å": 1.0, "r²SCAN": 113.5, "LDA": 111.3, "PBE0": 114.1, "ωB97M-V": 114.9, "Hartree–Fock": 117.2, "MP2": 113.5, "CCSD(T)": 114.7, "ZBL": 136.4, "Kr–C": 118.0, "Molière": 161.7}, {"distance_Å": 1.1, "r²SCAN": 74.54, "LDA": 72.52, "PBE0": 75.06, "ωB97M-V": 75.66, "Hartree–Fock": 77.84, "MP2": 74.27, "CCSD(T)": 75.33, "ZBL": 91.41, "Kr–C": 77.36, "Molière": 104.9}, {"distance_Å": 1.2, "r²SCAN": 48.65, "LDA": 46.94, "PBE0": 49.19, "ωB97M-V": 49.59, "Hartree–Fock": 52.26, "MP2": 48.42, "CCSD(T)": 49.39, "ZBL": 62.42, "Kr–C": 51.38, "Molière": 68.63}, {"distance_Å": 1.3, "r²SCAN": 31.88, "LDA": 30.29, "PBE0": 32.24, "ωB97M-V": 32.51, "Hartree–Fock": 35.1, "MP2": 31.78, "CCSD(T)": 32.39, "ZBL": 43.34, "Kr–C": 34.48, "Molière": 45.21}, {"distance_Å": 1.4, "r²SCAN": 20.91, "LDA": 19.55, "PBE0": 21.24, "ωB97M-V": 21.47, "Hartree–Fock": 23.8, "MP2": 20.91, "CCSD(T)": 21.43, "ZBL": 30.57, "Kr–C": 23.32, "Molière": 29.96}, {"distance_Å": 1.5, "r²SCAN": 13.76, "LDA": 12.59, "PBE0": 14.08, "ωB97M-V": 14.29, "Hartree–Fock": 16.43, "MP2": 13.88, "CCSD(T)": 14.31, "ZBL": 21.87, "Kr–C": 15.88, "Molière": 19.96}, {"distance_Å": 1.6, "r²SCAN": 9.003, "LDA": 7.956, "PBE0": 9.309, "ωB97M-V": 9.526, "Hartree–Fock": 11.53, "MP2": 9.226, "CCSD(T)": 9.563, "ZBL": 15.85, "Kr–C": 10.87, "Molière": 13.35}, {"distance_Å": 1.8, "r²SCAN": 3.474, "LDA": 2.604, "PBE0": 3.754, "ωB97M-V": 4.036, "Hartree–Fock": 5.846, "MP2": 3.895, "CCSD(T)": 4.005, "ZBL": 8.62, "Kr–C": 5.159, "Molière": 6.046}, {"distance_Å": 2.0, "r²SCAN": 0.817, "LDA": -0.023, "PBE0": 1.075, "ωB97M-V": 1.276, "Hartree–Fock": 2.506, "MP2": 1.183, "CCSD(T)": 1.103, "ZBL": 4.876, "Kr–C": 2.482, "Molière": 2.771}, {"distance_Å": 2.2, "r²SCAN": -0.766, "LDA": -1.54, "PBE0": -0.668, "ωB97M-V": -0.472, "Hartree–Fock": 0.674, "MP2": -0.447, "CCSD(T)": -0.6, "ZBL": 2.846, "Kr–C": 1.207, "Molière": 1.283}, {"distance_Å": 2.4, "r²SCAN": -1.624, "LDA": -2.358, "PBE0": -1.55, "ωB97M-V": -1.327, "Hartree–Fock": -0.339, "MP2": -1.204, "CCSD(T)": -1.473, "ZBL": 1.703, "Kr–C": 0.592, "Molière": 0.599}], "closest_approach": {"about": "The turning point of a head-on collision with that energy in the centre-of-mass frame, by interpolating each method's energies.", "values": [{"energy_eV": 1, "distance_Å": {"r²SCAN": 1.982, "LDA": 1.907, "PBE0": 2.007, "ωB97M-V": 2.026, "Hartree–Fock": 2.156, "MP2": 2.018, "CCSD(T)": 2.01, "ZBL": 2.616, "Kr–C": 2.253, "Molière": 2.265}, "formulas'_errors_in_%_of_r²SCAN's_distance": {"ZBL": 32.0, "Kr–C": 13.6, "Molière": 14.3}, "of_the_methods_but_Hartree–Fock": {"spread_in_%_of_r²SCAN's_distance": 6.0, "against_ZBL": "all stop the atoms closer together"}}, {"energy_eV": 3, "distance_Å": {"r²SCAN": 1.827, "LDA": 1.779, "PBE0": 1.845, "ωB97M-V": 1.862, "Hartree–Fock": 1.962, "MP2": 1.854, "CCSD(T)": 1.857, "ZBL": 2.18, "Kr–C": 1.948, "Molière": 1.98}, "formulas'_errors_in_%_of_r²SCAN's_distance": {"ZBL": 19.3, "Kr–C": 6.6, "Molière": 8.3}, "of_the_methods_but_Hartree–Fock": {"spread_in_%_of_r²SCAN's_distance": 4.6, "against_ZBL": "all stop the atoms closer together"}}, {"energy_eV": 10, "distance_Å": {"r²SCAN": 1.576, "LDA": 1.551, "PBE0": 1.583, "ωB97M-V": 1.588, "Hartree–Fock": 1.642, "MP2": 1.58, "CCSD(T)": 1.589, "ZBL": 1.75, "Kr–C": 1.622, "Molière": 1.673}, "formulas'_errors_in_%_of_r²SCAN's_distance": {"ZBL": 11.1, "Kr–C": 3.0, "Molière": 6.2}, "of_the_methods_but_Hartree–Fock": {"spread_in_%_of_r²SCAN's_distance": 2.4, "against_ZBL": "all stop the atoms closer together"}}, {"energy_eV": 30, "distance_Å": {"r²SCAN": 1.314, "LDA": 1.302, "PBE0": 1.317, "ωB97M-V": 1.319, "Hartree–Fock": 1.34, "MP2": 1.314, "CCSD(T)": 1.318, "ZBL": 1.406, "Kr–C": 1.335, "Molière": 1.4}, "formulas'_errors_in_%_of_r²SCAN's_distance": {"ZBL": 6.9, "Kr–C": 1.6, "Molière": 6.5}, "of_the_methods_but_Hartree–Fock": {"spread_in_%_of_r²SCAN's_distance": 1.3, "against_ZBL": "all stop the atoms closer together"}}, {"energy_eV": 100, "distance_Å": {"r²SCAN": 1.03, "LDA": 1.025, "PBE0": 1.031, "ωB97M-V": 1.033, "Hartree–Fock": 1.039, "MP2": 1.03, "CCSD(T)": 1.033, "ZBL": 1.077, "Kr–C": 1.039, "Molière": 1.111}, "formulas'_errors_in_%_of_r²SCAN's_distance": {"ZBL": 4.6, "Kr–C": 0.8, "Molière": 7.9}, "of_the_methods_but_Hartree–Fock": {"spread_in_%_of_r²SCAN's_distance": 0.8, "against_ZBL": "all stop the atoms closer together"}}, {"energy_eV": 300, "distance_Å": {"r²SCAN": 0.774, "LDA": 0.771, "PBE0": 0.774, "ωB97M-V": 0.775, "Hartree–Fock": 0.777, "MP2": 0.773, "CCSD(T)": 0.774, "ZBL": 0.817, "Kr–C": 0.793, "Molière": 0.861}, "formulas'_errors_in_%_of_r²SCAN's_distance": {"ZBL": 5.6, "Kr–C": 2.4, "Molière": 11.2}, "of_the_methods_but_Hartree–Fock": {"spread_in_%_of_r²SCAN's_distance": 0.4, "against_ZBL": "all stop the atoms closer together"}}, {"energy_eV": 1000, "distance_Å": {"r²SCAN": 0.547, "LDA": 0.546, "PBE0": 0.547, "ωB97M-V": 0.548, "Hartree–Fock": 0.548, "MP2": 0.546, "CCSD(T)": 0.546, "ZBL": 0.576, "Kr–C": 0.561, "Molière": 0.608}, "formulas'_errors_in_%_of_r²SCAN's_distance": {"ZBL": 5.1, "Kr–C": 2.5, "Molière": 11.1}, "of_the_methods_but_Hartree–Fock": {"spread_in_%_of_r²SCAN's_distance": 0.3, "against_ZBL": "all stop the atoms closer together"}}, {"energy_eV": 3000, "distance_Å": {"r²SCAN": 0.3795, "LDA": 0.3792, "PBE0": 0.3795, "ωB97M-V": 0.3796, "Hartree–Fock": 0.3796, "MP2": 0.3793, "CCSD(T)": 0.3794, "ZBL": 0.3966, "Kr–C": 0.3879, "Molière": 0.4076}, "formulas'_errors_in_%_of_r²SCAN's_distance": {"ZBL": 4.5, "Kr–C": 2.2, "Molière": 7.4}, "of_the_methods_but_Hartree–Fock": {"spread_in_%_of_r²SCAN's_distance": 0.1, "against_ZBL": "all stop the atoms closer together"}}]}, "momentum_transfer_cross_section": {"about": "The classical scattering integral of 1 − cos θ over the impact area, at that energy in the centre-of-mass frame, by our own quadrature. A calculated curve counts only where it's positive, so the pair's attraction is left out. The nuclear stopping is the energy that the moving atom loses to one at rest, integrated over the impact area, and so is that area times half its loss in a head-on collision. It's for the elements' mean masses, and leaves out electronic stopping.", "values": [{"energy_eV": 100, "area_Å²": {"r²SCAN": 3.91, "LDA": 3.87, "PBE0": 3.92, "ωB97M-V": 3.93, "Hartree–Fock": 3.99, "MP2": 3.9, "CCSD(T)": 3.93, "ZBL": 4.29, "Kr–C": 3.97, "Molière": 4.47}, "formulas'_errors_in_%_of_r²SCAN's_area": {"ZBL": 9.5, "Kr–C": 1.3, "Molière": 14.3}, "nuclear_stopping": {"Al on Hf": {"energy_in_the_laboratory_eV": 115, "eV_Å²": {"r²SCAN": 103.0, "ZBL": 113.0}}, "Hf on Al": {"energy_in_the_laboratory_eV": 762, "eV_Å²": {"r²SCAN": 680.0, "ZBL": 745.0}}}}, {"energy_eV": 300, "area_Å²": {"r²SCAN": 2.32, "LDA": 2.31, "PBE0": 2.32, "ωB97M-V": 2.33, "Hartree–Fock": 2.34, "MP2": 2.32, "CCSD(T)": 2.33, "ZBL": 2.54, "Kr–C": 2.39, "Molière": 2.79}, "formulas'_errors_in_%_of_r²SCAN's_area": {"ZBL": 9.3, "Kr–C": 2.7, "Molière": 20.0}, "nuclear_stopping": {"Al on Hf": {"energy_in_the_laboratory_eV": 345, "eV_Å²": {"r²SCAN": 183.0, "ZBL": 200.0}}, "Hf on Al": {"energy_in_the_laboratory_eV": 2285, "eV_Å²": {"r²SCAN": 1210.0, "ZBL": 1320.0}}}}, {"energy_eV": 1000, "area_Å²": {"r²SCAN": 1.18, "LDA": 1.17, "PBE0": 1.18, "ωB97M-V": 1.18, "Hartree–Fock": 1.18, "MP2": 1.18, "CCSD(T)": 1.18, "ZBL": 1.31, "Kr–C": 1.24, "Molière": 1.48}, "formulas'_errors_in_%_of_r²SCAN's_area": {"ZBL": 11.3, "Kr–C": 5.5, "Molière": 25.1}, "nuclear_stopping": {"Al on Hf": {"energy_in_the_laboratory_eV": 1151, "eV_Å²": {"r²SCAN": 310.0, "ZBL": 345.0}}, "Hf on Al": {"energy_in_the_laboratory_eV": 7615, "eV_Å²": {"r²SCAN": 2050.0, "ZBL": 2280.0}}}}, {"energy_eV": 3000, "area_Å²": {"r²SCAN": 0.597, "LDA": 0.595, "PBE0": 0.596, "ωB97M-V": 0.597, "Hartree–Fock": 0.597, "MP2": 0.595, "CCSD(T)": 0.596, "ZBL": 0.653, "Kr–C": 0.624, "Molière": 0.715}, "formulas'_errors_in_%_of_r²SCAN's_area": {"ZBL": 9.5, "Kr–C": 4.5, "Molière": 19.8}, "nuclear_stopping": {"Al on Hf": {"energy_in_the_laboratory_eV": 3453, "eV_Å²": {"r²SCAN": 470.0, "ZBL": 515.0}}, "Hf on Al": {"energy_in_the_laboratory_eV": 22846, "eV_Å²": {"r²SCAN": 3110.0, "ZBL": 3400.0}}}}]}, "electronic_states": {"about": "In r²SCAN. The screening is the energy as a share of the bare nuclei's repulsion. The spin is the excess of electrons with one spin over those with the other, or 2S. Where S² is well over S(S + 1), the determinant mixes several spin states, and its spin needn't be the true ground state's. Other methods' spins are given where their lowest configuration's differs. A dipole is positive if the second atom's end is. The next configuration's energy is over the lowest's, and is given only where one that was run lies within 1 eV. It has to differ in its numbers of σ, π, δ or φ electrons, or of doubly filled orbitals.", "values": [{"distance_Å": 0.25, "screening": 0.165, "electrons": "31 σ, 34 π, 16 δ, 4 φ", "spin": 3, "S²": 3.78, "highest_filled_level_eV": -4.77, "dipole_D": 2.27, "next_configuration_eV": 0.28, "starts_tried": 13}, {"distance_Å": 0.3, "screening": 0.125, "electrons": "32 σ, 33 π, 16 δ, 4 φ", "spin": 1, "S²": 0.77, "highest_filled_level_eV": -4.33, "dipole_D": -1.37, "spin_in_other_methods": {"Hartree–Fock": 3}, "next_configuration_eV": 0.06, "starts_tried": 12}, {"distance_Å": 0.35, "screening": 0.0971, "electrons": "31 σ, 34 π, 16 δ, 4 φ", "spin": 3, "S²": 3.75, "highest_filled_level_eV": -4.47, "dipole_D": 1.51, "next_configuration_eV": 0.56, "starts_tried": 12}, {"distance_Å": 0.4, "screening": 0.077, "electrons": "31 σ, 34 π, 16 δ, 4 φ", "spin": 3, "S²": 3.76, "highest_filled_level_eV": -4.61, "dipole_D": 1.18, "starts_tried": 11}, {"distance_Å": 0.45, "screening": 0.0618, "electrons": "31 σ, 34 π, 16 δ, 4 φ", "spin": 3, "S²": 3.76, "highest_filled_level_eV": -4.61, "dipole_D": 0.38, "starts_tried": 12}, {"distance_Å": 0.5, "screening": 0.0498, "electrons": "31 σ, 34 π, 16 δ, 4 φ", "spin": 3, "S²": 3.76, "highest_filled_level_eV": -4.36, "dipole_D": -0.43, "starts_tried": 14}, {"distance_Å": 0.6, "screening": 0.0326, "electrons": "31 σ, 34 π, 16 δ, 4 φ", "spin": 3, "S²": 3.77, "highest_filled_level_eV": -4.03, "dipole_D": 3.59, "spin_in_other_methods": {"LDA": 1, "PBE0": 1, "ωB97M-V": 1, "MP2": 1, "CCSD(T)": 1}, "next_configuration_eV": 0.07, "starts_tried": 16}, {"distance_Å": 0.7, "screening": 0.0222, "electrons": "32 σ, 33 π, 16 δ, 4 φ", "spin": 1, "S²": 0.76, "highest_filled_level_eV": -3.86, "dipole_D": 3.04, "next_configuration_eV": 0.96, "starts_tried": 15}, {"distance_Å": 0.8, "screening": 0.0158, "electrons": "32 σ, 33 π, 16 δ, 4 φ", "spin": 1, "S²": 0.76, "highest_filled_level_eV": -3.81, "dipole_D": 3.1, "spin_in_other_methods": {"Hartree–Fock": 3}, "next_configuration_eV": 0.02, "starts_tried": 23}, {"distance_Å": 0.9, "screening": 0.0116, "electrons": "32 σ, 34 π, 15 δ, 4 φ", "spin": 3, "S²": 3.78, "highest_filled_level_eV": -3.62, "dipole_D": 3.13, "spin_in_other_methods": {"Hartree–Fock": 5}, "next_configuration_eV": 0.47, "starts_tried": 19}, {"distance_Å": 1.0, "screening": 0.00842, "electrons": "33 σ, 34 π, 14 δ, 4 φ", "spin": 5, "S²": 8.76, "highest_filled_level_eV": -3.85, "dipole_D": 1.83, "next_configuration_eV": 0.26, "starts_tried": 22}, {"distance_Å": 1.1, "screening": 0.00608, "electrons": "33 σ, 34 π, 14 δ, 4 φ", "spin": 5, "S²": 8.76, "highest_filled_level_eV": -3.91, "dipole_D": 1.96, "spin_in_other_methods": {"LDA": 1, "ωB97M-V": 1, "MP2": 1, "CCSD(T)": 1}, "next_configuration_eV": 0.05, "starts_tried": 23}, {"distance_Å": 1.2, "screening": 0.00433, "electrons": "32 σ, 36 π, 13 δ, 4 φ", "spin": 1, "S²": 0.79, "highest_filled_level_eV": -3.32, "dipole_D": 2.92, "spin_in_other_methods": {"Hartree–Fock": 5}, "next_configuration_eV": 0.29, "starts_tried": 18}, {"distance_Å": 1.3, "screening": 0.00307, "electrons": "33 σ, 36 π, 12 δ, 4 φ", "spin": 1, "S²": 0.79, "highest_filled_level_eV": -3.82, "dipole_D": 1.82, "next_configuration_eV": 0.15, "starts_tried": 18}, {"distance_Å": 1.4, "screening": 0.00217, "electrons": "33 σ, 36 π, 12 δ, 4 φ", "spin": 1, "S²": 0.79, "highest_filled_level_eV": -3.92, "dipole_D": 1.86, "next_configuration_eV": 0.47, "starts_tried": 15}, {"distance_Å": 1.5, "screening": 0.00153, "electrons": "33 σ, 36 π, 12 δ, 4 φ", "spin": 1, "S²": 0.79, "highest_filled_level_eV": -4.02, "dipole_D": 1.87, "next_configuration_eV": 0.74, "starts_tried": 15}, {"distance_Å": 1.6, "screening": 0.00107, "electrons": "33 σ, 36 π, 12 δ, 4 φ", "spin": 1, "S²": 0.79, "highest_filled_level_eV": -4.11, "dipole_D": 1.85, "starts_tried": 15}, {"distance_Å": 1.8, "screening": 0.000464, "electrons": "33 σ, 36 π, 12 δ, 4 φ", "spin": 1, "S²": 0.81, "highest_filled_level_eV": -4.3, "dipole_D": 1.86, "next_configuration_eV": 0.61, "starts_tried": 16}, {"distance_Å": 2.0, "screening": 0.000121, "electrons": "33 σ, 36 π, 12 δ, 4 φ", "spin": 1, "S²": 0.86, "highest_filled_level_eV": -4.04, "dipole_D": 2.07, "spin_in_other_methods": {"Hartree–Fock": 5}, "next_configuration_eV": 0.1, "starts_tried": 20}, {"distance_Å": 2.2, "screening": -0.000125, "electrons": "35 σ, 34 π, 12 δ, 4 φ", "spin": 3, "S²": 4.26, "highest_filled_level_eV": -4.21, "dipole_D": 1.41, "spin_in_other_methods": {"LDA": 1, "Hartree–Fock": 5}, "next_configuration_eV": 0.1, "starts_tried": 20}, {"distance_Å": 2.4, "screening": -0.000289, "electrons": "35 σ, 34 π, 12 δ, 4 φ", "spin": 3, "S²": 4.2, "highest_filled_level_eV": -4.15, "dipole_D": 1.6, "next_configuration_eV": 0.15, "starts_tried": 27}]}, "convergence_with_the_basis": [{"distance_Å": 0.4, "r²SCAN_eV": {"double_zeta": 2626.3, "triple_zeta": 2593.6, "quadruple_zeta": 2589.6}, "triple_over_quadruple_in_%": 0.2}, {"distance_Å": 0.8, "r²SCAN_eV": {"double_zeta": 271.0, "triple_zeta": 266.9, "quadruple_zeta": 266.3}, "triple_over_quadruple_in_%": 0.2}, {"distance_Å": 1.3, "r²SCAN_eV": {"double_zeta": 32.11, "triple_zeta": 31.88, "quadruple_zeta": 31.78}, "triple_over_quadruple_in_%": 0.3}, {"distance_Å": 1.8, "r²SCAN_eV": {"double_zeta": 3.482, "triple_zeta": 3.474, "quadruple_zeta": 3.469}, "triple_over_quadruple_in_%": 0.1}], "against_VASP": {"about": "How close VASP's PAW files can come. These are other runs than those above: r²SCAN without spin and with Fermi smearing of 0.3 eV, for the pair and its atoms, so that both codes treat spin and occupations alike. The values are free energies. VASP had its PBE-made files, a cubic box of 11 Å and the stated cutoff. Its error is against PySCF with all electrons, and includes those of its frozen cores, its overlapping spheres, its cutoff and its box, and that of PySCF's basis. The box's reached 3.5% in tests with Cs, at 3 eV. VASP's error is given as a percentage only where the all-electron repulsion is over 3 eV. A null is a run that didn't converge or finish, as VASP's may not where its spheres overlap far.", "values": [{"distance_Å": 0.9, "all_electrons_eV": 173.8, "VASP_eV": {"Al and Hf at 400 eV": 38.34, "Al and Hf_pv at 400 eV": 71.08, "Al_sv_GW and Hf_sv_GW at 900 eV": 182.9}, "error_in_%": {"Al and Hf at 400 eV": -77.9, "Al and Hf_pv at 400 eV": -59.1, "Al_sv_GW and Hf_sv_GW at 900 eV": 5.2}}, {"distance_Å": 1.0, "all_electrons_eV": 114.2, "VASP_eV": {"Al and Hf at 400 eV": 32.36, "Al and Hf_pv at 400 eV": 55.75, "Al_sv_GW and Hf_sv_GW at 900 eV": 120.1}, "error_in_%": {"Al and Hf at 400 eV": -71.7, "Al and Hf_pv at 400 eV": -51.2, "Al_sv_GW and Hf_sv_GW at 900 eV": 5.2}}, {"distance_Å": 1.1, "all_electrons_eV": 74.44, "VASP_eV": {"Al and Hf at 400 eV": 27.11, "Al and Hf_pv at 400 eV": 43.68, "Al_sv_GW and Hf_sv_GW at 900 eV": 76.47}, "error_in_%": {"Al and Hf at 400 eV": -63.6, "Al and Hf_pv at 400 eV": -41.3, "Al_sv_GW and Hf_sv_GW at 900 eV": 2.7}}, {"distance_Å": 1.2, "all_electrons_eV": 48.42, "VASP_eV": {"Al and Hf at 400 eV": 21.98, "Al and Hf_pv at 400 eV": 33.34, "Al_sv_GW and Hf_sv_GW at 900 eV": 49.11}, "error_in_%": {"Al and Hf at 400 eV": -54.6, "Al and Hf_pv at 400 eV": -31.1, "Al_sv_GW and Hf_sv_GW at 900 eV": 1.4}}, {"distance_Å": 1.3, "all_electrons_eV": 31.61, "VASP_eV": {"Al and Hf at 400 eV": 17.25, "Al and Hf_pv at 400 eV": 24.74, "Al_sv_GW and Hf_sv_GW at 900 eV": 31.92}, "error_in_%": {"Al and Hf at 400 eV": -45.4, "Al and Hf_pv at 400 eV": -21.7, "Al_sv_GW and Hf_sv_GW at 900 eV": 1.0}}, {"distance_Å": 1.4, "all_electrons_eV": 20.75, "VASP_eV": {"Al and Hf at 400 eV": 13.17, "Al and Hf_pv at 400 eV": 17.86, "Al_sv_GW and Hf_sv_GW at 900 eV": 20.96}, "error_in_%": {"Al and Hf at 400 eV": -36.6, "Al and Hf_pv at 400 eV": -13.9, "Al_sv_GW and Hf_sv_GW at 900 eV": 1.0}}, {"distance_Å": 1.5, "all_electrons_eV": 13.67, "VASP_eV": {"Al and Hf at 400 eV": 9.741, "Al and Hf_pv at 400 eV": 12.52, "Al_sv_GW and Hf_sv_GW at 900 eV": 13.76}, "error_in_%": {"Al and Hf at 400 eV": -28.7, "Al and Hf_pv at 400 eV": -8.4, "Al_sv_GW and Hf_sv_GW at 900 eV": 0.7}}, {"distance_Å": 1.6, "all_electrons_eV": 8.929, "VASP_eV": {"Al and Hf at 400 eV": 6.922, "Al and Hf_pv at 400 eV": 8.491, "Al_sv_GW and Hf_sv_GW at 900 eV": 8.925}, "error_in_%": {"Al and Hf at 400 eV": -22.5, "Al and Hf_pv at 400 eV": -4.9, "Al_sv_GW and Hf_sv_GW at 900 eV": 0.0}}, {"distance_Å": 1.8, "all_electrons_eV": 3.375, "VASP_eV": {"Al and Hf at 400 eV": 2.848, "Al and Hf_pv at 400 eV": 3.297, "Al_sv_GW and Hf_sv_GW at 900 eV": 3.303}, "error_in_%": {"Al and Hf at 400 eV": -15.6, "Al and Hf_pv at 400 eV": -2.3, "Al_sv_GW and Hf_sv_GW at 900 eV": -2.1}}, {"distance_Å": 2.0, "all_electrons_eV": 0.542, "VASP_eV": {"Al and Hf at 400 eV": 0.407, "Al and Hf_pv at 400 eV": 0.524, "Al_sv_GW and Hf_sv_GW at 900 eV": 0.494}}, {"distance_Å": 2.2, "all_electrons_eV": -0.918, "VASP_eV": {"Al and Hf at 400 eV": -0.939, "Al and Hf_pv at 400 eV": -0.915, "Al_sv_GW and Hf_sv_GW at 900 eV": -0.931}}]}, "notes_on_the_results": {"doubts": ["At 2 Å a coupled-cluster amplitude is over 0.25, so one determinant describes the pair poorly, and MP2 and CCSD(T) are less sure there."]}, "run_times": ["a free atom's levels in PySCF, in r²SCAN and then Hartree–Fock, to choose its frozen core, 2 runs (1 atoms): 2 to 20 s each on 16 vCPUs (AMD EPYC).", "all-electron runs of a free atom in PySCF: a search of its configurations in r²SCAN, and then LDA, PBE0, ωB97M-V, Hartree–Fock, MP2 and CCSD(T), 2 runs (1 atoms): 12 to 361 s each on 16 vCPUs (AMD EPYC).", "all-electron runs of the pair at each distance in PySCF: a search of its configurations in r²SCAN, and then LDA, PBE0, ωB97M-V, Hartree–Fock, MP2 and CCSD(T) (2 atoms): 5,244 s on 32 vCPUs (AMD EPYC).", "a search of the pair's configurations, in all-electron Hartree–Fock in PySCF (2 atoms): 5,802 s on 16 vCPUs (Intel Xeon).", "all-electron runs of a free atom in PySCF, from each high-spin filling of its s and d orbitals: r²SCAN, LDA, PBE0, ωB97M-V, Hartree–Fock, MP2 and CCSD(T) (1 atoms): 365 s on 16 vCPUs (Intel Xeon).", "all-electron r²SCAN single points without spin in PySCF, of the pair and its atoms (2 atoms): 160 s on 16 vCPUs (AMD EPYC)."]}